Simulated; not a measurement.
{"formula": "K2Cr2SiSe6", "space_group": "C2/m", "property": "magnetic ground state among collinear orders", "method": {"name": "r²SCAN+rVV10", "program": "dft", "known_error": "On insulators without a U in our tests, it told rightly whether a magnet has a net moment or is an antiferromagnet in 124 of 135, missed measured ordered moments by 0.4 μB on average, and gave an order to 9 of 22 that really have none. Its competing phases and elements may have used any of our builds. Put on one zero, their energies agreed within 0.13 meV per atom in nine of ten, but about one magnetic run in fifty ended in another state."}, "notes": ["The moments are spins alone, and a site's is that within a sphere whose radius is about 0.4 of its atom's shortest bond.", "A label such as Se1 counts that element's sites, in the structure's order.", "Without a U, the gap in r²SCAN+rVV10 of a compound with moments on an open d shell can be several times too narrow."], "caution": "Some of these results are doubtful; see the notes after them.", "structure": {"cell": {"a": 6.328, "b": 11.041, "c": 7.97, "beta": 106.43}, "sites": [["K", "4g", 0, 0.1698, 0], ["Cr", "4h", 0, 0.3315, 0.5], ["Si", "2c", 0, 0, 0.5], ["Se", "4i", 0.263, 0, 0.3232], ["Se", "8j", 0.2267, 0.1608, 0.6799]], "relaxed_in": "r²SCAN+rVV10", "starting_structure": "a calculated one from the Alexandria database"}, "values": {"magnetic_order": "antiferromagnetic", "kind_of_order_is_decided_in_this_method": true, "net_moment_μB_per_formula_unit": 0.0, "site_moments_μB": {"Cr": [2.88, -2.88], "Se1": [0.07, -0.07], "Se2": [0.07, -0.07, 0.0]}, "list_of_orders": [{"order": "the ground state's order (spins opposed in half of the Cr–Cr pairs at 3.66 Å, none at 3.70 Å and half at 7.91 Å)", "energy_meV_per_magnetic_atom": -3.7}, {"order": "spins opposed in none of the Cr–Cr pairs at 3.66 Å, all at 3.70 Å and all at 7.91 Å", "energy_meV_per_magnetic_atom": -3.7}, {"order": "spins opposed in none of the Cr–Cr pairs at 3.66 Å, all at 3.70 Å and none at 7.91 Å", "energy_meV_per_magnetic_atom": -3.7}, {"order": "parallel spins", "energy_meV_per_magnetic_atom": 0}, {"order": "spins opposed in all of the Cr–Cr pairs at 3.66 Å, none at 3.70 Å and none at 7.91 Å", "energy_meV_per_magnetic_atom": 11.1}]}, "ground_state": {"method": "r²SCAN+rVV10", "program": "dft", "energy_above_hull_meV_per_atom": 47}, "notes_on_the_results": {"notes": ["By their coarse meshes of k-points, the list's energies can be several meV off.", "Spins are opposed in half of the Cr–Cr pairs at 3.64 Å and in none at 3.72 Å. The spins form (110) layers 1.8 to 3.5 Å apart, two up and two down.", "This is the lowest state found from 11 collinear starts. The list's distances and energies, per Cr, are from rougher runs with fewer k-points, on the structure relaxed from parallel spins. With the two compared states relaxed and with the full k-points, this state lies 6.7 meV per Cr below parallel spins. The list leaves out further states, from +0.1 up.", "In its magnetic order, a distortion strains the crystal by up to 0.4% and shifts atoms by up to 0.02 Å, which is averaged out in the structure that is given."]}}